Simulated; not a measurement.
{"formula": "Ca6ZnIn5", "space_group": "Cmmm", "property": "electric field gradients and quadrupole couplings", "method": {"name": "r²SCAN", "program": "dft", "known_error": "In our tests on 74 crystals, 83 quadrupole couplings of various elements lay typically 10% from the measured ones, and within 25% four times in five, though small ones can be far off."}, "notes": ["The gradients are for atoms at rest. Vzz is the tensor's principal value of largest size. A coupling is the size of eQVzz/h, for the isotope's tabulated quadrupole moment Q (Stone, IAEA, INDC(NDS)-0833, 2021). A site's number counts its element's sites in the structure's order.", "Spin–orbit coupling is left out, which can move the gradients at and beside In. In our tests it moved some heavy elements' by next to nothing, and Bi's in Bi₂Se₃ by over half."], "caution": "Some of these results are doubtful; see the notes after them.", "values": {"sites": {"Ca1": {"Vzz_1e21_V_per_m2": null}, "Ca2": {"Vzz_1e21_V_per_m2": 0.33, "asymmetry": 0.79, "isotope": "43Ca", "quadrupole_coupling_size_MHz": 0.324, "highest_NQR_line_MHz": 0.065}, "Zn": {"Vzz_1e21_V_per_m2": 0.71, "asymmetry": 0.12, "isotope": "67Zn", "quadrupole_coupling_size_MHz": 2.1, "highest_NQR_line_MHz": 0.627}, "In1": {"Vzz_1e21_V_per_m2": -6.9, "asymmetry": 0.13, "Vzz_axis": "along c", "isotope": "115In", "quadrupole_coupling_size_MHz": 129, "highest_NQR_line_MHz": 21.5}, "In2": {"Vzz_1e21_V_per_m2": 1.74, "asymmetry": 0.18, "Vzz_axis": "along c", "isotope": "115In", "quadrupole_coupling_size_MHz": 32.5, "highest_NQR_line_MHz": 5.41}, "In3": {"Vzz_1e21_V_per_m2": 0.66, "asymmetry": 0.18, "Vzz_axis": "along b", "isotope": "115In", "quadrupole_coupling_size_MHz": 12.3, "highest_NQR_line_MHz": 2.05}}}, "structure": {"cell": {"a": 5.373, "b": 16.125, "c": 7.678}, "sites": [["Ca", "4k", 0, 0, 0.2427], ["Ca", "8n", 0, 0.3367, 0.2465], ["Zn", "2b", 0.5, 0, 0], ["In", "2c", 0.5, 0, 0.5], ["In", "4i", 0, 0.1683, 0], ["In", "4j", 0, 0.1681, 0.5]], "relaxed_in": "r²SCAN", "starting_structure": "a calculated one from the Alexandria database"}, "ground_state": {"method": "r²SCAN", "program": "dft", "energy_above_hull_meV_per_atom": 15, "magnetic_order": "none"}, "notes_on_the_results": {"notes": ["In 10²¹ V/m², Vzz comes out as +0.16 (asymmetry 0.03) at Ca1. That isn't given as a value, since it changes much with the k-points.", "At In1, a coarser mesh of k-points changes the gradient by 7%.", "At In2, a coarser mesh of k-points changes the gradient by 8%.", "At In3, a coarser mesh of k-points changes the gradient by 9%.", "By Löwdin's projections, In1's p orbital along the axis of Vzz holds 1.02 electrons, and the two across it 0.77 each on average; In2's p orbital along the axis of Vzz holds 0.78 electrons, and the two across it 0.87 each on average; In3's p orbital along the axis of Vzz holds 0.78 electrons, and the two across it 0.78 each on average. These counts move charge from anions to cations, so they compare only between sites with like neighbours, and to about 0.03 electron. In our tests such counts followed large changes of a gradient, but not always those of about 10%.", "At Ca2 and Zn, a coarser mesh of k-points may change the gradient by up to a quarter, or by 0.04 × 10²¹ V/m² where it is small."]}, "run_times": {"this_property": ["r²SCAN single point with electric field gradients, 2 runs (12 atoms): 9 s (270 k-points) and 17 s (560 k-points) on 16 vCPUs (AMD EPYC).", "r²SCAN single point (12 atoms, 270 k-points): 16 s on 16 vCPUs (AMD EPYC).", "Together these used 11 vCPU-minutes."]}}